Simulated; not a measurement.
{"formula": "Sr2ZnN2", "space_group": "I4/mmm", "property": "barrier to an ion's migration", "of": {"ion": "Zn", "charge": 2, "mechanism": "vacancy", "path": "the easiest"}, "method": {"name": "a search for hops in the learned potential PET-MAD, which gave no path to be calculated in r²SCAN", "program": "UPET 0.3.1 and ASE 3.30", "known_error": "For doubly charged ions in crystals without moments we have compared only four barriers with measurements, which plain r²SCAN missed by 0.1 to 0.3 eV, three of them too low."}, "notes": ["The search ran in the learned potential PET-MAD, in a supercell of 45 atoms that repeats every 10.4 Å, with the crystal's lattice held. The potential has no notion of charge.", "Every barrier, place, length and energy here, but the perfect crystal's, comes from structures that the learned potential relaxed and DFT didn't.", "Within one search, any second potential only recalculates the energies, with no atom moved, and its figures aren't given here.", "The remaining notes are on the crystal's structure and ground state.", "The gap in r²SCAN is typically 20 to 30% too narrow, by our tests."], "structure": {"cell": {"a": 3.853, "c": 12.773}, "sites": [["Sr", "4e", 0, 0, 0.3415], ["Zn", "2a", 0, 0, 0], ["N", "4e", 0, 0, 0.1425]], "relaxed_in": "r²SCAN", "starting_structure": "a measured one from the Crystallography Open Database"}, "values": {"barrier_eV": null}, "ground_state": {"method": "r²SCAN", "program": "dft", "energy_above_hull_meV_per_atom": 0, "magnetic_order": "none"}, "notes_on_the_results": {"notes": ["No barrier is given, since in the learned potential PET-MAD an atom of N leaves its own site and fills the vacancy, which is then no longer one of Zn.", "The vacancy is on a single site (1 atom of N has moved 2.5 Å)."]}, "run_times": {"this_property": ["The learned potential PET-MAD, relaxations and nudged elastic bands for a vacancy's hops, then single points of the smaller cell in PET-OMat (44 atoms, minima and saddles relaxed again with 269 atoms): 45 s on 16 vCPUs (AMD EPYC)."]}}